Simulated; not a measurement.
{"title": "A matched pair for the selective deposition of Mo: Mo(cht)(CO)₃, with hexyne as the inhibitor, on Mo(110) and on SiO₂", "precursor": "Mo(cht)(CO)₃ [tricarbonyl(cycloheptatriene)molybdenum]", "inhibitor": "hexyne [3-hexyne]", "co-reactant": "H₂ [hydrogen]", "series": ["Selective deposition: each precursor, after hexyne [3-hexyne], on two surfaces. The first is bare Mo(110), and the second is amorphous SiO₂ with 4.1 OH per nm²", "Selective deposition: Mo(cht)(CO)₃ [tricarbonyl(cycloheptatriene)molybdenum], after each inhibitor, on two surfaces. The first is bare Mo(110), and the second is amorphous SiO₂ with 4.1 OH per nm²"], "method": "Plane-wave PAW DFT, on periodic slabs. Learned potentials quenched any glass and proposed the poses and paths, and r²SCAN+rVV10 refined the lowest, so it gives the structures, bond lengths and charges. The other functionals' energies are single points on those structures, with hybrids only where the slab has a gap. A lower pose or path may exist, and only a few sorts of first reaction were searched. On a layer those were up to three sorts at what is left of the surface, and one attack on the inhibitor.", "known_errors": "Such calculations failed our test of whether they predict a measured selectivity. A kinetic rule, which we fixed beforehand, turned their energies into a call of growth on one surface, on the other, or with no selectivity. It was right for 22 of 50 published cases (44%), where always saying “no selectivity” is right for 25. Of the 25 selective cases it got 6 and had 3 backwards, and it called 9 of the other 25 selective. Where all the functionals agreed it was right for 19 of 38. On 24 further cases it got 11, as does that same guess. This tests the slabs, the energies and that rule together, and says nothing of any one energy's accuracy. The simpler comparisons of rates that are given here weren't tested themselves, and neither they nor the methods' agreement should be read as a forecast of whether or where a film grows. Each surface is one small, ideal patch, which is taken to stay as it is. A rate is that of the most reactive site that was found, however scarce, so a face with few such sites can seem as reactive as one with many. Steps, grain boundaries, dirt, later reactions, the precursor's decomposition in the gas and the growth of nuclei are left out, so a ratio of first steps' rates isn't a film's selectivity. This method's transition states missed our check against measurements: r²SCAN+rVV10 put 18 of 19, mostly of small molecules on silicon and metals, lower against the gas than experiments do, and was off by 0.38 eV on average (76% of their mean size, or 3.7 decades in a rate at 250 °C), and rev-vdW-DF2 by 0.30 eV (59%). A second check judged r²SCAN+rVV10's mean errors by pass marks that we fixed beforehand. Its measurements are mostly of small molecules, and its desorptions mostly of weakly bound ones, near 200 K. The 55 free-energy barriers to desorption from metals were 22% off, mostly too high, which passes, but is no better than guessing one value for all (rev-vdW-DF2 was 30% off, mostly too low, and misses). Without Au and Ag r²SCAN+rVV10's error is 32%, which would miss. The 31 on bare oxides and graphite were 18% off, which passes (rev-vdW-DF2 was 29% off, and misses). The 20 prefactors of desorption were 1.5 decades off, mostly too high, which only just passes, but is no better than guessing one value for all. The 16 free-energy barriers to a first reaction on metals were 26% off, mostly too low, which misses (rev-vdW-DF2 was 26% off, mostly too low, and misses). The 14 free-energy barriers to a layer's decomposition on metals were 51% off, mostly too high, which misses, and is no better than guessing one value for all (rev-vdW-DF2 was 50% off, and misses). The worst was four times too high, in a perfect layer that left its fragments no free site, and 3 more layers gave no value. The 10 chances that a precursor reacts at a collision were 4.2 decades off, too high in 8, which misses, and is no better than guessing one value for all (rev-vdW-DF2 was 4.0 decades off, too high in 8, and misses). About half of those references are our estimates from the dose that saturates a face, whereas the calculation is for its best site. The 12 chances that H₂ or CH₄ reacts at a collision with a metal were 1.6 decades off, too high in 12, which passes (rev-vdW-DF2 was 1.0 decades off, too high in 10, and passes). The 43 full layers' densities were 27% off, which misses. On metals the outcome was right for 42 of 43 molecules that react on heating, and 18 of 27 that leave whole, which misses. Another 5 of its slowest cases hadn't ended. No rate was checked for a precursor of Mo, Ru or Hf, on a native oxide, or for any precursor on a layer. The SiO₂ slab isn't in its lowest form. The values here count from the slab as it was prepared, unless they say otherwise.", "definitions": "Energies are electronic ones, in eV, with no zero-point term. A binding energy, a top and a reaction energy count from the surface and the molecule apart, and are negative where they lie lower. A reaction's top is its highest saddle, or what stands in for one, and its products may lie higher still. Its barrier is that top above the whole molecule's bound state, as it's given. No barrier was searched between that state and the gas or a path's start, so the desorption barrier is taken as the binding's size. A reaction's values are those of the site where its path was followed, and its product may lie lower at another. A table of the fastest reaction's rates takes each method's own fastest at each temperature. But on a layer each reaction's way in from the gas was followed too, and gives the top where it's the harder step. A layer's loss counts from the intact layer, with any co-reactant apart. It's that of one of the better-held molecules, so a weaker one may go sooner, and the last ones later. A method that has no value for it is given r²SCAN+rVV10's in the fates. Those and the uptakes are a freshly dosed layer's, before any co-reactant. A star marks what is bound to the surface, and ·H a molecule or ligand that has taken up a hydrogen.", "rates": {"about": "Rates are by transition-state theory, from each named method's energies on r²SCAN+rVV10's structures, with a value for each temperature. The spread is the range of the methods' logarithms. rev-vdW-DF2 and optB88-vdW are close kin, so their agreement shows little. Gases are ideal, with their translation, rigid rotation, symmetry number and spin. Calculated vibrations are r²SCAN+rVV10's harmonic ones, of the whole molecule and of the surface's light atoms that it engages. A small imaginary one counts as real, and any under 50 cm⁻¹ is raised to that. Estimated vibrations come from a rule of ours, which turns a gas's rigid motions into soft vibrations and is fitted to calculated ones, so their prefactors are only typical ones. On 919 calculated states, most of them outside that fit, it misses the free energy's thermal part by 12% on average (about 13-fold in a rate at 280 °C), and by far more with bulky ligands, so it's shifted to match a like calculated state where there is one. For a bulky precursor that is bonded or reacting on an insulator's layer, that shift instead comes from fits of ours to how tightly its structure is held, made on about 4,000 calculated states. With each face left out in turn, they miss those states' thermal part by 5% on average (about threefold in a rate at 250 °C). They're less sure in the most crowded states, and at a top that is no saddle. On a conductor's layer the same fits are used, and are less sure, since they were made on insulators. They're corrected there by half of their mean miss on the clean face, for that precursor or else for others. Every site is taken to cover 0.2 nm², to match the calculated one, to ignore its neighbours and to trap each molecule that strikes it while it's empty. Desorption follows from that by detailed balance. “At once” marks a constant over kT/h, about 10¹³ s⁻¹, where this theory fails and no spread is given. A reaction's rate is how fast an unreacted site is converted for good, if that were its only reaction. A product can fall back until its by-product leaves, or until a further step uses it up, which is assumed to take a second. Only the time that a site spends unreacted is counted, so a rate can exceed that step's. A layer's group that leaves as a molecule counts as lost only once it's in the gas. An H atom that splits off an arriving molecule on a metal is assumed not to return. The rate includes the wait for a molecule, so it can't exceed the collisions, and methods that all reach that limit may still differ on the barrier. Tunnelling, other conformers and a weakly bound molecule's free gliding are left out, so the spread isn't the whole error. These are single steps on an ideal face, and not rates of growth.", "celsius": [150, 250, 350], "pressures_Pa": {"precursor": 10, "inhibitor": 100, "co-reactant": 100}}, "surfaces": {"Mo(110)": {"is": "bare Mo(110)", "work_function_eV": {"r²SCAN+rVV10": 4.74}}, "SiO₂": {"is": "amorphous SiO₂ with 4.1 OH per nm²", "note": "This is one patch of 1.5 nm² of one glass, whose sites differ from each other and from other patches'. It has strained small rings, and hollows about 5 Å deep.", "slab's_band_edges_from_the_vacuum_eV": {"r²SCAN+rVV10": {"highest_filled": -8.15, "lowest_empty": -1.93}, "HSE06-D3(BJ)": {"highest_filled": -9.09, "lowest_empty": -1.75}}}}, "precursor_on_the_clean_surfaces": {"Mo(110)": {"cell": "1.12 nm², 64 atoms before the gas, 3×3 k-points and 540 eV", "doubts": ["Some of these results are doubtful; see the notes after them."], "whole_molecule": {"shortest_distances_Å": {"its Mo to the face's Mo": 2.72, "its C to the face's Mo": 2.2, "its O to the face's Mo": 2.12}, "its_most_stretched_bond": "Mo–C, by 48%", "bader_charge_of_the_bound_molecule_e": -2.9, "binding_energy_eV": {"r²SCAN+rVV10": -5.95, "rev-vdW-DF2": -5.33, "optB88-vdW": -4.95, "spread": "1.00 eV (17%)"}, "vibrations": "calculated", "desorption": {"log10_prefactor_per_second_at_250_C": 20.7, "log10_rate_constant_per_second": {"r²SCAN+rVV10": [-52.1, -38.1, -28.7], "rev-vdW-DF2": [-44.7, -32.1, -23.7], "optB88-vdW": [-40.2, -28.5, -20.6], "spread": [11.9, 9.6, 8.1]}}}, "fastest_reaction_by_r²SCAN+rVV10_at_250_C": {"equation": "Mo(cht)(CO)₃ → Mo(cht)(CO)₂* + CO*", "doubts": ["Some of these results are doubtful; see the notes after them."], "sort": "scission of its Mo–CO bond", "lengths_at_its_top_Å": {"Mo–C, parting": 2.58}, "bader_charge_of_the_gas's_atoms_at_its_end_e": -3.26, "reaction_energy_eV": {"r²SCAN+rVV10": -6.26, "rev-vdW-DF2": -5.57, "optB88-vdW": -5.29, "spread": "0.97 eV (15%)"}, "vibrations": "calculated", "log10_prefactor_per_second_at_250_C": 12.4, "notes_on_the_results": {"doubts": ["By r²SCAN+rVV10 at 250 °C its product mostly falls back, so its rate rests on the assumed further step, and would be higher if that is quicker, as when its parts move apart on the metal or one of them desorbs.", "One of its bonds parts where no saddle was located, so its saddle is that of another stage.", "Its reaction energy is that of a lower form of the product, to which no way was calculated."]}}, "notes_on_the_results": {"doubts": ["The bound molecule has a bond far longer than in the gas (Mo–C, by 48%), so it's only loosely called whole. Its binding, and the barriers that count from it, are those of a molecule that has already opened or partly come apart."]}}, "SiO₂": {"cell": "1.45 nm², 101 atoms before the gas, 1×1 k-points and 540 eV", "doubts": ["The loss of its triene wasn't among the sorts that were searched, and might be faster than any that is given."], "whole_molecule": {"shortest_distances_Å": {"its O to the face's H": 1.8}, "its_most_stretched_bond": "Mo–C, by 3%", "bader_charge_of_the_bound_molecule_e": 0.03, "binding_energy_eV": {"r²SCAN+rVV10": -1.15, "rev-vdW-DF2": -1.04, "optB88-vdW": -1.39, "HSE06-D3(BJ)": -1.27, "ωB97M-V": -1.16, "spread": "0.35 eV (30%)"}, "vibrations": "calculated", "desorption": {"log10_prefactor_per_second_at_250_C": 19.2, "log10_rate_constant_per_second": {"r²SCAN+rVV10": [6.8, 9.2, 10.8], "rev-vdW-DF2": [8.1, 10.3, 11.7], "optB88-vdW": [4.0, 6.9, 8.8], "HSE06-D3(BJ)": [5.3, 8.0, 9.8], "ωB97M-V": [6.7, 9.1, 10.7], "spread": [4.1, 3.4, 2.9]}}}, "fastest_reaction_by_r²SCAN+rVV10_at_250_C": {"equation": "O–H* + Mo(cht)(CO)₃ → O–Mo(CO)₃(cht·H)*", "doubts": ["Some of these results are doubtful; see the notes after them."], "sort": "addition of the face's O–H to its cht ligand and its Mo", "lengths_at_its_top_Å": {"O–H, parting": 1.39, "H–C, forming": 1.4, "Mo–O, forming": 3.32}, "bader_charge_of_the_gas's_atoms_at_its_end_e": 0.75, "reaction_energy_eV": {"r²SCAN+rVV10": -1.12, "rev-vdW-DF2": -1.01, "optB88-vdW": -1.33, "HSE06-D3(BJ)": -1.15, "ωB97M-V": -1.28, "spread": "0.32 eV (29%)"}, "vibrations": "calculated", "log10_prefactor_per_second_at_250_C": 13.8, "notes_on_the_results": {"doubts": ["By r²SCAN+rVV10 at 250 °C its product mostly falls back, so its rate rests on the assumed further step, and would be higher if that is quicker.", "A path with a saddle 0.14 eV lower was passed over, for its poorer product or its other stages."]}}, "other_reactions": [{"equation": "Mo(cht)(CO)₃ → Mo(cht)(CO)₂* + CO", "r²SCAN+rVV10": {"reaction_energy_with_the_by_product_in_the_gas_eV": 0.73}}]}}, "inhibitor_on_the_clean_surfaces": {"Mo(110)": {"cell": "1.12 nm², 64 atoms before the gas, 3×3 k-points and 510 eV", "whole_molecule": {"shortest_distances_Å": {"its C to the face's Mo": 2.14}, "its_most_stretched_bond": "C–C, by 17%", "bader_charge_of_the_bound_molecule_e": -1.14, "binding_energy_eV": {"r²SCAN+rVV10": -4.51, "rev-vdW-DF2": -4.14, "optB88-vdW": -4.0, "spread": "0.51 eV (11%)"}, "vibrations": "calculated", "desorption": {"log10_prefactor_per_second_at_250_C": 18.9, "log10_rate_constant_per_second": {"r²SCAN+rVV10": [-34.8, -24.5, -17.6], "rev-vdW-DF2": [-30.3, -20.9, -14.5], "optB88-vdW": [-28.7, -19.6, -13.4], "spread": [6.1, 4.9, 4.2]}}}, "fastest_reaction_by_r²SCAN+rVV10_at_250_C": {"equation": "hexyne → C₆H₉* + H*, by C–H scission", "doubts": ["Some of these results are doubtful; see the notes after them."], "sort": "scission of one of its C–H bonds", "lengths_at_its_top_Å": {"C–H, parting": 1.64}, "bader_charge_of_the_gas's_atoms_at_its_end_e": -1.77, "reaction_energy_eV": {"r²SCAN+rVV10": -4.54, "rev-vdW-DF2": -4.16, "optB88-vdW": -4.0, "spread": "0.54 eV (12%)"}, "vibrations": "calculated", "log10_prefactor_per_second_at_250_C": 13.2, "notes_on_the_results": {"doubts": ["By r²SCAN+rVV10 at 250 °C its H could return within a second, so its rate holds only if that H is carried off.", "Its reaction energy is that of a lower form of the product, to which no way was calculated."]}}}}, "inhibitor_layers": {"Mo(110)": {"form": "a layer of C₆H₉ from hexyne, held by C–Mo bonds (hexyne → C₆H₉* + ½ H₂)", "molecules_in_the_cell": 5, "molecules_per_nm2": 3.3, "height_Å": 4.7, "bonds_to_the_face": {"C–Mo": {"for_each_molecule": 7.2, "mean_Å": 2.26}}, "share_of_the_face_hidden_from_above": 0.96, "widest_opening_from_above_Å": 0.9, "widest_opening_with_one_missing_Å": 2.6, "energy_of_adding_the_first_eV": {"r²SCAN+rVV10": -3.76, "rev-vdW-DF2": -3.53, "optB88-vdW": -3.39, "spread": "0.37 eV (10%)"}, "loss_by_H₂": {"equation": "C₆H₉* + H₂ → hexyne + H*", "doubts": ["Some of these results are doubtful; see the notes after them."], "note": "In r²SCAN+rVV10 its top is crossed far faster than this, and the rate is set by the escape of what leaves.", "reaction_energy_with_the_by_product_adsorbed_eV": {"r²SCAN+rVV10": -1.22, "rev-vdW-DF2": -1.0, "optB88-vdW": -1.0, "spread": "0.22 eV (18%)"}, "reaction_energy_with_the_by_product_in_the_gas_eV": {"r²SCAN+rVV10": 1.8, "rev-vdW-DF2": 1.67, "optB88-vdW": 1.59, "spread": "0.21 eV (12%)"}, "vibrations": "calculated", "log10_rate_per_molecule_per_second": {"r²SCAN+rVV10": [-17.2, -10.0, -5.6], "rev-vdW-DF2": [-13.1, -7.2, -4.3], "optB88-vdW": [-11.5, -6.4, -3.7], "spread": [5.7, 3.6, 1.9]}, "notes_on_the_results": {"doubts": ["Its path passes through a minimum at -1.17 eV in r²SCAN+rVV10, and its rate includes the wait there, with another state's vibrations standing in for that minimum's.", "One of its bonds parts where no saddle was located, so its saddle is that of another stage.", "Its saddle is very loose, or another motion's.", "The layer is crowded, in that its weakest molecule gains 1.1 eV less than a lone one in r²SCAN+rVV10. Any one molecule's loss can relieve that, so a fast loss may only thin the layer."]}}}, "SiO₂": {"form": "a layer of C₆H₁₁ from hexyne, held by C–O bonds, in place of some of the face's H (hexyne + H* → C₆H₁₁*)", "doubts": ["Some of these results are doubtful; see the notes after them."], "molecules_in_the_cell": 5, "molecules_per_nm2": 3.4, "height_Å": 4.4, "bonds_to_the_face": {"C–O": {"for_each_molecule": 1.0, "mean_Å": 1.39}}, "share_of_the_face_hidden_from_above": 0.94, "widest_opening_from_above_Å": 1.2, "widest_opening_with_one_missing_Å": 4.1, "face's_protons_left_in_the_cell": {"O–H": 1}, "energy_of_adding_the_first_eV": {"r²SCAN+rVV10": -1.68, "rev-vdW-DF2": -1.61, "optB88-vdW": -1.79, "HSE06-D3(BJ)": -1.78, "ωB97M-V": -1.64, "spread": "0.18 eV (11%)"}, "notes_on_the_results": {"doubts": ["By r²SCAN+rVV10 this form wouldn't be taken up in 100 s at 100 Pa and then stay for a second, between 100 and 300 °C, so the layer may not form.", "The layer with a hole lies 0.3 eV above the best packing of as many molecules, and one of its face's atoms is 1.6 Å from its place on the clean face. So the hole may be more reactive than a site that was never filled."]}}}, "precursor_on_a_full_layer": {"Mo(110)": {"cell": "1.54 nm², with 163 atoms in the slab and its layer, 2×2 k-points and a cutoff of 540 eV", "not_searched": ["No attack on the inhibitor was searched, since none of the usual sorts suits it and this precursor."], "whole_molecule": {"shortest_distances_Å": {"its Mo to an inhibitor's H": 3.14}, "height_of_its_Mo_above_the_undisturbed_layer's_highest_heavy_atom_Å": 3.1, "bader_charge_of_the_bound_molecule_e": -0.01, "binding_energy_eV": {"r²SCAN+rVV10": -0.69, "rev-vdW-DF2": -0.58, "optB88-vdW": -0.81, "spread": "0.23 eV (33%)"}, "vibrations": "estimated", "desorption": {"log10_prefactor_per_second_at_250_C": 17.9, "log10_rate_constant_per_second": {"r²SCAN+rVV10": [11.0, 12.3, "at once"], "rev-vdW-DF2": [12.3, "at once", "at once"], "optB88-vdW": [9.6, 11.2, 12.3], "spread": [2.7, null, null]}}}, "fastest_reaction_by_r²SCAN+rVV10_at_250_C": {"equation": "Mo(cht)(CO)₃ → Mo(cht)(CO)₂* + CO*", "doubts": ["Some of these results are doubtful; see the notes after them."], "sort": "scission of its Mo–CO bond", "lengths_at_its_top_Å": {"Mo–C, parting": 2.49}, "reaction_energy_eV": {"r²SCAN+rVV10": -0.44, "rev-vdW-DF2": -0.13, "optB88-vdW": -0.37, "spread": "0.31 eV (70%)"}, "vibrations": "estimated", "log10_prefactor_per_second_at_250_C": 11.4, "notes_on_the_results": {"doubts": ["Its saddle wasn't followed down to the reactants and the products."]}}}, "SiO₂": "It wasn't calculated, since this layer isn't shown to stay at any of these temperatures, by any of the methods."}, "precursor_on_a_layer_with_one_molecule_missing": {"Mo(110)": {"cell": "1.54 nm², with 148 atoms in the slab and its layer, 2×2 k-points and a cutoff of 540 eV", "not_searched": ["No further reaction was searched, since in the learned potential the precursor reacts freely with the face itself."], "whole_molecule": {"shortest_distances_Å": {"its O to the face's Mo": 2.28}, "height_of_its_Mo_above_the_undisturbed_layer's_highest_heavy_atom_Å": 1.7, "bader_charge_of_the_bound_molecule_e": -0.18, "binding_energy_eV": {"r²SCAN+rVV10": -0.67, "rev-vdW-DF2": -0.49, "optB88-vdW": -0.77, "spread": "0.28 eV (42%)"}, "vibrations": "estimated", "desorption": {"log10_prefactor_per_second_at_250_C": 18.4, "log10_rate_constant_per_second": {"r²SCAN+rVV10": [10.4, 11.9, 13.0], "rev-vdW-DF2": [12.4, "at once", "at once"], "optB88-vdW": [9.2, 11.0, 12.1], "spread": [3.2, null, null]}}}}, "SiO₂": "It wasn't calculated, since this layer isn't shown to stay at any of these temperatures, by any of the methods."}, "comparison": {"about": "These are calculated steps on ideal slabs, and no forecast of whether or where a film grows, even where the methods agree. A rule that we built on such steps called 22 of 50 published cases of selective deposition rightly (44%), where always saying “no selectivity” gets 25. What follows comes from the same states as the rates above. The precursor's uptake is how often an empty site gains it for at least a second. Where the bound molecule stays that long, every collision is assumed to count, less any that a calculated saddle before that state turns back. Otherwise it's the collisions times the chance of its likeliest reaction that leaves its central atom there. It has a range where a product can fall back or carry that atom off, or where the whole molecule, if it ignored its neighbours, would fill most sites but leaves within a second, as the further step that uses that state up takes a second or no time. Where r²SCAN+rVV10 has a by-product leave within that second, its calculated exit is the further step, and gives no range. By our own criterion the inhibitor stays where a lone molecule takes the layer's form within 100 s at 100 Pa, and then can't return to the gas within a second. A form that loses an H to a metal, or an acidic one to a bare metallic nitride's N or a metal's adsorbed O (whose hop to the metal is assumed), stays instead unless it's over 0.2 eV uphill in free energy, with that H adsorbed or gone as H₂ at 0.1 Pa, and always where we lack the H's energy. The layer is then taken to be complete, unless heat removes one of its molecules, or takes one over the top of a scission on a metal (other than a β hydrogen's), within a second, which may only thin it, and the precursor then has no rate. Nor has it where a form that wouldn't last crosses such a top, or loses one of two fragments other than H, sooner than it returns to the gas. Otherwise, where no form stays the surface is taken to be clean, though a few molecules may still break there, and where only another form does, whose layer wasn't calculated, the precursor has no rate. A layer is full by our own cut-off on what a further molecule gains, and a missing molecule's site is as it was before the inhibitor came. Further bonds, cross-links and reactions of a molecule's leftover ligands are left out, and only a few sorts of loss were searched. A form that has given off a by-product is assumed not to return, though on a hydroxylated oxide it might, by taking a neighbouring OH's proton.", "the_inhibitor's_fate": {"Mo(110)": {"note": "These leave out its decomposition, which has no calculated rate.", "r²SCAN+rVV10": ["stays unless it decomposes", "stays unless it decomposes", "stays unless it decomposes"], "rev-vdW-DF2": ["stays unless it decomposes", "stays unless it decomposes", "stays unless it decomposes"], "optB88-vdW": ["stays unless it decomposes", "stays unless it decomposes", "stays unless it decomposes"]}, "SiO₂": {"r²SCAN+rVV10": ["reacts too slowly to stay", "reacts too slowly to stay", "reacts too slowly to stay"], "rev-vdW-DF2": ["reacts too slowly to stay", "reacts too slowly to stay", "reacts too slowly to stay"], "optB88-vdW": ["reacts too slowly to stay", "reacts too slowly to stay", "reacts too slowly to stay"], "HSE06-D3(BJ)": ["reacts too slowly to stay", "reacts too slowly to stay", "reacts too slowly to stay"], "ωB97M-V": ["reacts too slowly to stay", "reacts too slowly to stay", "reacts too slowly to stay"]}}, "log10_of_the_precursor's_uptake_on_Mo(110)_over_that_on_SiO₂": {"without the inhibitor": {"r²SCAN+rVV10": [6.4, "5.8 to 8.5", "5.7 to 10.0"], "rev-vdW-DF2": ["5.8 to 7.6", "5.8 to 9.6", "5.7 to 11.0"], "optB88-vdW": ["0.0 to 3.7", "2.8 to 6.5", "3.2 to 8.3"], "spread": [6.4, 3.1, 2.7]}}, "at_250_C": {"the inhibitor": "By r²SCAN+rVV10, on Mo(110) the inhibitor stays unless it decomposes, and on SiO₂ it reacts too slowly to stay. On Mo(110) one more molecule would still lower the free energy, by about 0.7 eV, so a real layer may be denser, and may block better. On Mo(110) no rate is given for the layer's loss by heat. The film's own surface is like Mo(110), so in this model further doses of the inhibitor would fare on the film as they do there.", "without the inhibitor": "By r²SCAN+rVV10, on Mo(110) the precursor binds by 5.9 eV and stays, and is assumed to be taken up at every collision, which is an upper limit, as any barrier on its way in is left out. On Mo(110) its bound state already has a bond far longer than in the gas, and so is partly reacted. On SiO₂ the precursor is taken up by reacting (O–H* + Mo(cht)(CO)₃ → O–Mo(CO)₃(cht·H)*), at about 10^-4 s⁻¹, or at about 10^-2 s⁻¹ if that product, which can fall back, is used up at once. On SiO₂ that reaction may have an easier way than the one that is given, so the rate may be too low. Its calculated uptake is at least tenfold faster on Mo(110) by all 3 methods."}}, "run_times": {"about": "Measured hours of all the calculations that this pair draws on, most of which other records share. A card is a GPU.", "programs": ["dft", "dft", "PET-MAD-S 1.6.0", "simple-dftd3 1.7"], "r²SCAN+rVV10": {"core_hours": 1329.54, "card_hours": 0.27}, "rev-vdW-DF2": {"core_hours": 118.88}, "optB88-vdW": {"core_hours": 113.68}, "HSE06-D3(BJ)": {"core_hours": 0.24, "card_hours": 0.12}, "ωB97M-V": {"core_hours": 0.76, "card_hours": 0.24}, "searches, and other runs": {"core_hours": 398.18, "card_hours": 0.24}}}